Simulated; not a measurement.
{"formula": "U3Al2Si3", "space_group": "I4cm", "property": "orbital make-up of the electronic states", "method": {"name": "r²SCAN, with Löwdin's projections of the states", "program": "our DFT code", "known_error": "In our tests on 61 crystals, our DFT code and VASP agreed within 0.05 eV on a centre and 1 point on a share nine times in ten, but another choice of orbitals often changes a share by 10 to 60% of itself, and typically moves a centre by 0.1 eV, or by 0.3 for an early metal's d and 0.7 for a metal's p."}, "notes": ["Our DFT code projects the states on free atoms' orbitals, made orthogonal by Löwdin's method, and our own script averages over energy, so counts and shares are approximate.", "A shell's centre is the mean energy of the middle 80% of its filled states, over all its element's atoms, and its marks are the means around their 10% and 90% points. Its count includes its share of the bonds, so a formally empty shell has one too.", "Energies are from the Fermi level, and states are counted down to −12 eV, or −17 for U 6d, Al 3p and Si 3p. A shell may have gaps between its marks, so its centre is a mean and needn't be a level. Weight in a distant band can pull a mark far out, and the centre too.", "In reality the 5f states of U are much changed by spin–orbit coupling and by correlation, which are left out, so their figures are only a rough guide.", "Densities of states are of both spins, and are converged to about 5%, except beside narrow peaks and in dips. Those at the Fermi level are averaged over about 0.1 eV, so beside a steep edge they take in its tail.", "The rest of the states lies in shells that aren't named, such as most elements' outer s, or in no orbital, as between the atoms. Most metals' empty p shells aren't projected on, so their neighbours' counts and shares take in part of that weight.", "The d shell of U is wide enough to take in part of the neighbours' states, so its weight in the filled states and at the Fermi level can be too high.", "The remaining notes are on the crystal's structure and ground state.", "A partly filled 5f shell has several states in r²SCAN, and a calculation can end in one that is up to 0.1 eV per atom above the lowest, with another gap and another ranking of the magnetic orders. In our tests, r²SCAN's volumes for metals with moments on uranium ran from 4% too small to 7% too large.", "DFT can miss strong correlation in the 5f bands of uranium, so the real states at the Fermi level may be quite different.", "r²SCAN can give a metal moments that are too large, or that the real one lacks, and can choose the wrong order."], "caution": "The crystal's structure or ground state is in some doubt; see the notes after the results.", "structure": {"cell": {"a": 7.732, "c": 11.087}, "sites": [["U", "4a", 0, 0, 0], ["U", "8c", 0.159, 0.659, 0.224], ["Al", "8c", 0.1363, 0.6363, 0.9193], ["Si", "4a", 0, 0, 0.2519], ["Si", "8c", 0.1508, 0.6508, 0.5345]], "relaxed_in": "r²SCAN", "starting_structure": "a calculated one from the Materials Project"}, "values": {"filled_shells": {"U 6d": {"electrons_per_atom": 2.9, "centre_eV": -2.78, "lower_mark_eV": -7.1, "upper_mark_eV": -0.6}, "U 5f": {"electrons_per_atom": 2.9, "centre_eV": -0.63, "lower_mark_eV": -1.9, "upper_mark_eV": -0.2}, "Al 3p": {"electrons_per_atom": 1.8, "centre_eV": -3.33, "lower_mark_eV": -8.5, "upper_mark_eV": -0.9}, "Si 3p": {"electrons_per_atom": 2.6, "centre_eV": -2.66, "lower_mark_eV": -5.4, "upper_mark_eV": -1.1}}, "states_at_the_fermi_level_per_eV_per_atom": 0.62, "mean_states_per_eV_per_atom_in_ranges_from_the_fermi_level": {"−1.5 to 0 eV": 1.02, "−0.3 to 0 eV": 0.91, "0 to 0.3 eV": 0.68, "0 to 1.5 eV": 1.29}, "shares_at_the_fermi_level_percent": {"U 5f": 64, "U 6d": 20, "Si 3p": 7, "Al 3p": 5, "the rest": 3}, "states_at_the_fermi_level_per_eV_per_atom_of_its_element": {"U 6d": 0.33, "U 5f": 1.07, "Al 3p": 0.13, "Si 3p": 0.12}}, "ground_state": {"method": "r²SCAN", "program": "our DFT code", "energy_above_hull_meV_per_atom": 7, "magnetic_order": "antiferromagnetic", "kind_of_order_is_decided_in_this_method": false}, "notes_on_the_results": {"notes": ["Within 1.5 eV of the Fermi level the density of states, per eV and atom and averaged over about 0.1 eV, is highest (2.31) at the upper end of that range. Within 1.5 eV of the Fermi level it is lowest (0.62) at +0.05 eV.", "The remaining notes are on the crystal's structure and ground state.", "The ground state's moments on uranium are the spins alone, without the orbital moments that spin–orbit coupling brings. The real moments on uranium, and their order, may be quite different, and in many such metals they vanish.", "The magnetic order is undecided, since the lowest states are too close to rank with confidence.", "A distortion to a lower symmetry strains the crystal by up to 0.2% and shifts atoms by up to 0.02 Å, which is averaged out in the structure that is given.", "Spin–orbit coupling takes the ground state's density of states at the Fermi level from 0.62 to 0.79 per eV per atom. So large a change may come from a sharp peak, and is then unreliable."]}, "run_times": {"this_property": ["Our DFT code, r²SCAN single point with density of states, with its SCF unconverged (32 atoms, 100 k-points, 486-point k-mesh for the density of states, spin-polarised): 25 min on 16 vCPUs (AMD EPYC).", "Our DFT code, r²SCAN single point with density of states (32 atoms, 100 k-points, 486-point k-mesh for the density of states, spin-polarised): 57 min on 32 vCPUs (Intel Xeon).", "Together these used 37 vCPU-hours."]}}